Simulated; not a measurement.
{"formula": "Cr2Rh5Ir", "space_group": "Amm2", "property": "Mössbauer parameters", "of": {"nucleus": "193Ir"}, "method": {"name": "r²SCAN", "program": "dft", "known_error": "These runs use the DFT code's usual PAW data, as the ground state did."}, "notes": ["The hyperfine field rests on the calculated magnetic order, leaves out its orbital and dipolar parts, which can be as large, and isn't given as a value. It has hardly been tested at this nucleus, and may be several times off.", "Spin–orbit coupling is left out, which can move the gradients at and beside Ir. In our tests it moved some heavy elements' by next to nothing, and Bi's in Bi₂Se₃ by over half.", "The gradients are those of the magnetic state, whose order, uneven filling of the orbitals or slight distortion can give a site a gradient or an asymmetry that the structure's symmetry forbids.", "The remaining notes are on the crystal's structure and ground state.", "r²SCAN puts the magnetic metals Cr, Fe and Co too low in energy beside many of their compounds, so one that has been made can seem unstable, most of all where that element is among its competing phases.", "r²SCAN can give a metal moments that are too large, or that the real one lacks, and can choose the wrong order."], "caution": "The crystal's structure or ground state is in some doubt; see the notes after the results.", "structure": {"cell": {"a": 4.297, "b": 5.388, "c": 9.357}, "sites": [["Cr", "2a", 0, 0, 0], ["Cr", "2b", 0.5, 0, 0.3349], ["Rh", "2a", 0, 0, 0.4994], ["Rh", "4d", 0, 0.2475, 0.2514], ["Rh", "4e", 0.5, 0.2479, 0.0838], ["Ir", "2b", 0.5, 0, 0.8358]], "relaxed_in": "r²SCAN", "starting_structure": "a calculated one from the Open Quantum Materials Database"}, "values": {"sites": {"Ir": {"isomer_shift_mm_per_s": 1.0, "quadrupole_splitting_mm_per_s": 0.42, "Vzz_1e21_V_per_m2": 2.62, "asymmetry": 0.44, "Vzz_axis": "along b (towards a neighbouring Cr)", "contact_hyperfine_field_T": null}}}, "ground_state": {"method": "r²SCAN", "program": "dft", "energy_above_hull_meV_per_atom": 25, "magnetic_order": "antiferromagnetic", "kind_of_order_is_decided_in_this_method": false}, "notes_on_the_results": {"notes": ["The parameters are for atoms at rest. Velocities are for the γ ray of 73 keV. The splitting has the sign of eQVzz, for the ground level's tabulated quadrupole moment Q of +751 mb (Stone, IAEA, INDC(NDS)-0833, 2021).", "At Ir, a coarser mesh of k-points changes the quadrupole splitting by 0.03 mm/s.", "At Ir the calculation gives a contact hyperfine field of size 25.1 T.", "By Löwdin's projections in the DFT code, Ir's d orbitals hold 7.89 electrons, and dxy + dx²−y² − (dxz + dyz)/2 − dz² is −0.01, with z along the axis of Vzz. These counts move charge from anions to cations, so they compare only between sites with like neighbours, and to about 0.03 electron. A positive imbalance makes Vzz more positive, but uneven p orbitals, which aren't counted, often outweigh it.", "The isomer shift is against Ir metal, from the density at the nucleus by a straight line that is fitted to the measured shifts of 7 sites. So few sites make the known error itself unsure, and five of them are complex ions, which we calculated in salts of our own choice.", "The remaining notes are on the crystal's structure and ground state.", "In its magnetic order, a distortion shifts atoms by up to 0.02 Å, which is averaged out in the structure that is given."]}, "run_times": {"this_property": ["r²SCAN single point with electric field gradients (16 atoms, 960 k-points, spin-polarised): 4.7 min on 16 vCPUs (Intel Xeon).", "r²SCAN single point with electric field gradients on a coarser k-mesh as a check (16 atoms, 405 k-points, spin-polarised): 1.9 min on 16 vCPUs (Intel Xeon).", "r²SCAN single point (16 atoms, 405 k-points, spin-polarised): 1.9 min on 16 vCPUs (AMD EPYC).", "Together these used 2.3 vCPU-hours."]}}